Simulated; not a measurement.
{"step": "BHF2* → BHF* + F*", "face": "Pt(111)", "about": "Part of a network of reactions for the thermal atomic layer deposition of Pt on itself. The slab was cut from the crystal at rev-vdW-DF2's lattice (a = 3.954 Å), and is 6.8 Å thick, with its lowest 50% of atoms held. In rev-vdW-DF2's tests of this slab with Cl, CO and an adatom, a finer k-mesh than the energies' moved an energy of adsorption by up to 0.02 eV (1.5%), a wider cell (where the site was the same) by 0.03 eV (1.7%), and more held layers by 0.04 eV (2.7%), where the percentages are of those energies' mean size.", "method": "Plane-wave PAW DFT in our DFT code. rev-vdW-DF2 made the structures and vibrations, from starts that learned potentials proposed, and r²SCAN+rVV10, optB88-vdW and RPBE are single points on those structures. optB88-vdW is close kin to rev-vdW-DF2, so their agreement shows little, and RPBE has no dispersion, so it binds large fragments too weakly. A star marks what is adsorbed. Each fragment is alone in its cell on a clean face, where a film that grows is crowded and rough. Energies are electronic, with no zero-point energy unless they say so. The slab is Pt76, with its lowest 38 atoms held, in a cell of 1.29 nm² by 25 Å, with a dipole correction. Its k-mesh is 2×2 shifted for structures and 3×3 shifted for energies, which are extrapolated from a Gaussian smearing of 0.2 eV. Each energy had a search for lower electronic states. rev-vdW-DF2's also tested for a magnet, and the other methods have spin only where it found one. Wavenumbers are with the slab held still, so by the reduced mass the stretch of a bond to one of its atoms is too low, by up to about half where that atom is much the lighter. Reactants and products are each at their lowest found, and apart, from runs that aren't among those timed here. Free molecules and solids were relaxed in rev-vdW-DF2 too, in cells and meshes of their own, and each method has one cutoff for them and the slab. Atoms count as bonded within 1.22 times the sum of their covalent radii plus 0.1 Å, and hollows of different stacking aren't told apart.", "search": "The learned potential PET-MAD began 36 scans and 80 guesses with the bonds half made, and refined the lowest. Another learned potential climbed from 32 copies of the lowest tops. DFT tried 1 of the lowest paths, and a lower one may exist. Moves between sites and conformers are taken to be faster than the step. One calculator jumped between all these structures, which is the likely cause of any warning on its trajectory's energy.", "known_errors": ["Against 15 barriers of small molecules on Ru, Rh, Ir and NiAl, derived from measurements (three are those of functionals that match molecular beams, one of them RPBE), the mean absolute error was 0.41 eV (46% of the mean size) in rev-vdW-DF2, 0.50 (55%) in r²SCAN+rVV10, 0.35 (39%) in optB88-vdW and 0.16 (18%) in RPBE. On average rev-vdW-DF2 put the 7 from the gas 0.56 eV (77%) too low, the 5 splittings on the surface 0.29 eV (31%) too low and the 3 recombinations 0.28 eV (22%) too high. In rev-vdW-DF2, 29 differences between them of over 0.2 eV (0.87 on average) were 58% off, and 86% had the right sign. So rev-vdW-DF2 missed our pass mark (0.2 eV and 25%, with differences under 50% off and 85% right in sign). RPBE met it. Trends between faces are barely tested. No measured case had a halogen, a precursor or a large ligand, or was on Mo or a silicide.", "A random 162 steps were searched again on PET-MAD alone, about three times as hard and from another seed. In rev-vdW-DF2 its top was over 0.1 eV lower (about 14% of a typical barrier) in 24, and that much higher in 11. Only 10 of the lower ones were converged saddles that lead to the products, and those were at most 0.5 eV lower.", "As a test of the program alone, VASP made r²SCAN+rVV10 single points on the same structures for 1099 steps of smaller fragments without spin. Its barriers differed from our DFT code's by a mean 0.004 eV (0.6% of their mean size), and by at most 0.03."], "outcome": "On the lowest proposed path DFT couldn't converge this step's saddle, so the barrier is only an estimate, which may be too high or too low. The top is no stationary point: DFT relaxed it with its reacting coordinates held where PET-MAD's path was highest, and with springs on any other bond within the adsorbate that was about to part. ", "reaction_energy_eV": {"rev-vdW-DF2": 1.25, "r²SCAN+rVV10": 1.08, "optB88-vdW": 1.27, "RPBE": 1.61, "range": "0.53 eV, 41% of their mean size (0.19 eV without RPBE)", "signs": "agree"}, "in_rev-vdW-DF2": {"apart": {"BHF2*": "no bond to the slab", "BHF*": "B to 1 Pt", "F*": "F to 1 Pt"}, "at_the_top": {"bonds_to_the_slab_Å": {"B2–Pt(s)": [2.05, 2.15], "H3–Pt(s)": [1.63], "F4–Pt(s)": [2.05]}, "own_bonds_Å": {"F1–B2": 1.31, "B2–H3": 1.41}, "bader_charge_e": -0.12, "bader_charges_e": {"F1": -0.81, "B2": 1.44, "H3": -0.16, "F4": -0.59}, "work_function_eV": {"clean": 5.95, "with_it": 6.16}, "d_band_centre_of_the_bonded_atoms_when_clean_eV": -2.18, "largest_move_of_a_slab_atom_Å": 0.14, "wavenumbers_cm-1": "290i 40 126 132 220 265 296 416 473 1229 1276 1982", "structure_Å": "F1 0.00 0.00 2.87; B2 -0.40 0.20 1.63; H3 -0.76 1.56 1.73; F4 -2.58 -0.02 2.04; Pt(s) -0.32 -1.16 0.09; Pt(s) -0.66 1.69 0.11; Pt(s) -2.98 -0.06 0.03"}}, "notes": ["Past the top further bonds part, to give BF* + F* + H*, so the path doesn't end at the equation's products, and any backward rate follows only from detailed balance. ", "No barrier was sought between the gas and its adsorbed state.", "In rev-vdW-DF2, r²SCAN+rVV10, optB88-vdW, RPBE the top lies below the reactants or the products, so the barrier is only the rise to the higher of those."], "run_times": ["a search for a fragment's poses with the learned potential PET-MAD (80 atoms): 848 s on 16 vCPUs (AMD EPYC).", "a search for a step's saddles with the learned potential PET-MAD (80 atoms): 3,302 s on 16 vCPUs (AMD EPYC).", "rev-vdW-DF2 search for a saddle and its ends in our DFT code, with the learned potential PET-MAD choosing the steps (80 atoms): 4,107 s on 16 vCPUs (AMD EPYC).", "rev-vdW-DF2 relaxation of a slab in our DFT code (76 atoms): 85 s on 16 vCPUs (Intel Xeon).", "rev-vdW-DF2 single point on a slab in our DFT code, with a search for lower electronic states, 3 runs (76 to 80 atoms): 26 to 482 s each on 16 vCPUs (AMD EPYC).", "r²SCAN+rVV10 single point on a slab in our DFT code, with a search for lower electronic states, 2 runs (76 to 80 atoms): 201 to 535 s each on 16 vCPUs (AMD EPYC, Intel Xeon).", "optB88-vdW single point on a slab in our DFT code, with a search for lower electronic states, 2 runs (76 to 80 atoms): 73 to 106 s each on 16 vCPUs (AMD EPYC).", "RPBE single point on a slab in our DFT code, with a search for lower electronic states, 2 runs (76 to 80 atoms): 64 to 88 s each on 16 vCPUs (AMD EPYC, Intel Xeon).", "searches for saddles and their ends with a learned potential, and not DFT (80 atoms): 19 s on one shared H100.", "rev-vdW-DF2 force constants of an adsorbate by finite differences in our DFT code (80 atoms): 515 s on 16 vCPUs (AMD EPYC)."]}